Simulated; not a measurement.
{"formula": "ZnGaAlS4", "space_group": "I-4", "property": "quasiparticle band gap", "method": {"name": "G₀W₀ from r²SCAN, without phonons or spin–orbit coupling, but for the values that name the coupling", "program": "dft", "known_error": "In our tests on 44 semiconductors without heavy atoms, none an oxide, G₀W₀ from r²SCAN missed the measured band gap by 0.15 eV on average, and was more often too wide."}, "notes": ["For the gap with spin–orbit coupling, each band edge is moved as the coupling moves it in r²SCAN.", "Excitons absorb light below this gap: by some tens of meV in a covalent semiconductor, by up to several tenths of an eV in an oxide, and by 1 to 4 eV where molecular ions or separate groups, such as NO₂⁻ or VO₄³⁻, hold them.", "The DFT code gives the quasiparticle levels, and our own scripts extrapolate them in plane waves and k-points and interpolate them onto a denser mesh of k-points."], "structure": {"cell": {"a": 5.311, "c": 10.383}, "sites": [["Zn", "2a", 0, 0, 0], ["Ga", "2c", 0, 0.5, 0.25], ["Al", "2b", 0, 0, 0.5], ["S", "8g", 0.2406, 0.2466, 0.6284]], "relaxed_in": "r²SCAN", "starting_structure": "a calculated one from the Materials Project"}, "values": {"band_gap_eV": 4.61, "gap_type": "direct", "valence_top_at": "Γ", "conduction_bottom_at": "Γ", "least_direct_gap_eV": 4.61, "numerical_error_eV": 0.06, "quasiparticle_weight_at_valence_top": 0.78, "quasiparticle_weight_at_conduction_bottom": 0.81, "gap_between_the_same_states_in_r²SCAN_eV": 3.5, "gap_between_the_same_states_with_bare_exchange_eV": 10.6, "band_gap_with_spin_orbit_eV": 4.6, "least_direct_gap_with_spin_orbit_eV": 4.6}, "ground_state": {"method": "r²SCAN", "program": "dft", "energy_above_hull_meV_per_atom": 3, "band_gap_eV": 3.5, "magnetic_order": "none"}, "notes_on_the_results": {"notes": ["On 32 k-points, with the screening and the empty bands cut off at 100 eV, G₀W₀'s gap is an unconverged 4.54 eV. Extrapolating the mesh, from 16 and 32 points, changes that by +0.04 eV. Extrapolating the basis, by runs with harder PAW files and cutoffs of up to 260 eV on a coarser mesh, and by a remainder that is fitted to higher cutoffs in small cells, changes it by +0.04 eV. The numerical error is about ±0.06 eV, mostly from the basis.", "Spin–orbit coupling changes r²SCAN's gap by under 0.02 eV."]}, "run_times": {"this_property": ["G₀W₀@r²SCAN quasiparticle energies with their ground state, 6 runs (7 atoms): from 14 s (4 k-points, 359 bands, 100 eV screening cutoff) to 91 s (4 k-points, 1,432 bands, 260 eV screening cutoff) on 4 vCPUs (Intel Xeon), summing to 4.3 min.", "r²SCAN single point with band energies (7 atoms, 75 k-points, bands at 4 k-points): 10 s on 4 vCPUs (Intel Xeon).", "r²SCAN+SOC single point with band energies (7 atoms, 75 k-points, with a search for the band edges over many further k-points): 22 s on 16 vCPUs (Intel Xeon).", "Together these used 24 vCPU-minutes."]}}